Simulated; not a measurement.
{"material": "amorphous La₅₂Al₄₈ oxynitride with 18% N", "family": "amorphous high-κ oxides", "design": {"base": "Al", "second": "La", "second_percent": 52, "third": null, "third_percent": 0, "fourth": null, "fourth_percent": 0, "nitrogen": 18}, "nominal_atomic_percent": {"Al": 20.2, "La": 21.88, "N": 10.42, "O": 47.49}, "method": "One cell of this glass, which learned potentials quenched from the melt and DFT then relaxed. One cell's values scatter about the glass's. Springs kept the hot anions from pairing. So fast a quench leaves more disorder than a real glass has, and the composition may really crystallise or unmix. VASP then calculated the cells in r²SCAN+rVV10 at one k-point, without spin. A learned potential proposes how the ions follow a strain or a field, and directions in which it slides are pinned. That can leave one cell's modulus a fifth too high. The moduli are Voigt's averages, an upper bound. Neighbours are counted within 1.32 times the cation's usual distance to its three nearest anions, and their means are over the cations. The mean bond length averages each kind of bond's median. The formation energy is from the elements' crystals and molecules, with no correction. The electrons' responses are plain r²SCAN's. The spectrum is of independent electrons on a finer mesh, with the empty bands raised by HSE06's shift. Tauc's line is fitted where α is 30,000 to 200,000 per cm, and no gap is given where it ends well below the cells' lowest transitions. The index is at 633 nm, from ε∞ in a finite field, with that spectrum's dispersion.", "check_against_measurements": {"summary": "Against measurements on dense films and bulk glasses of oxides and oxynitrides, this method's mean error, and its root-mean-square error in a change, were: density 1% low and 5% (45 cases); Young's modulus 18% low and 21% (29 cases); index 1% high and 3% (34 cases); dielectric constant κ 3% low and 37% (76 cases); Tauc gap 13% low and 23% (31 cases, and 1 with no value). Over amorphous materials of all sorts, they were 1% high and 2% for 50 bond lengths, and 1% high and 13% for 53 coordination numbers. No formation energy or thermal conductivity was compared.", "properties": {"density": {"bar": "met", "least_change_taken_as_resolved": "12%"}, "Young's modulus": {"bar": "missed, with an error in a change of 21% (23% among films), against a bar of 11% and 64% for predicting no change", "least_change_taken_as_resolved": "26%"}, "refractive index": {"bar": "missed, with an error in a change of 4.1% among films, against a bar of 3.5% and 19% for predicting no change", "least_change_taken_as_resolved": "7%"}, "dielectric constant κ": {"bar": "missed, with an error in a change of 37% (45% among films), against a bar of 15% and 90% for predicting no change", "least_change_taken_as_resolved": "57%"}, "Tauc gap": {"bar": "missed, with an error in a change of 23%, against a bar of 9% and 39% for predicting no change", "least_change_taken_as_resolved": "26%"}, "mean bond length": {"bar": "missed, with an error in a change of 2.7% among films, against a bar of 2% and 22% for predicting no change", "least_change_taken_as_resolved": "4%"}, "mean coordination number": {"bar": "missed, with an error in a change of 13% (15% among films), against a bar of 10% and 69% for predicting no change", "least_change_taken_as_resolved": "17%"}}}, "known_limit": "In the comparison with measurements, five of nine films with much La or Zr had a calculated κ of 1.6 to 1.8 times the measured one, though two of LaLuO₃ had a third too little. So a rise in κ that comes from adding either may not be real.", "atoms_in_the_cell": {"Al": 20, "La": 22, "N": 10, "O": 48}, "density_g_per_cm3": 4.973, "youngs_modulus_gpa": 99.299, "mean_coordination": 5.286, "mean_bond_length_angstrom": 2.245, "formation_energy_ev_per_atom": -3.135, "static_dielectric_constant": 16.363, "refractive_index": 1.986, "tauc_gap_ev": 3.799, "bulk_modulus_gpa": 95.141, "shear_modulus_gpa": 37.442, "electronic_dielectric_constant": 3.81, "hse06_gap_between_levels_at_gamma_ev": 3.645, "failures": [], "structure_from_the_learned_potential": {"cubic_cell_side_angstrom": 11.464, "positions_angstrom": {"Al": [[0.986, 0.555, 8.89], [8.822, 3.483, 1.379], [5.152, 2.073, 3.281], [11.355, 2.511, 11.019], [6.096, 11.173, 3.426], [6.778, 0.867, 9.61], [1.443, 4.587, 6.817], [5.043, 10.121, 8.339], [9.378, 6.269, 6.494], [0.796, 7.586, 5.029], [5.072, 6.402, 10.232], [11.439, 4.938, 0.428], [4.259, 7.2, 1.648], [0.222, 6.408, 9.078], [1.625, 6.289, 2.434], [7.435, 8.124, 8.252], [9.351, 8.626, 4.559], [2.347, 10.444, 6.509], [0.91, 11.227, 0.386], [7.247, 0.558, 1.313]], "La": [[7.6, 3.236, 4.64], [7.283, 6.212, 2.282], [8.66, 5.884, 10.334], [3.92, 1.633, 6.246], [6.04, 8.051, 5.24], [9.859, 2.87, 7.721], [10.977, 4.506, 4.165], [10.767, 8.982, 7.43], [4.214, 0.292, 0.017], [1.91, 2.488, 2.207], [6.28, 4.939, 7.751], [2.453, 8.622, 10.843], [5.468, 3.742, 0.39], [2.872, 9.76, 3.347], [6.558, 8.786, 11.398], [10.567, 8.139, 1.652], [9.546, 10.872, 10.278], [9.863, 0.49, 3.43], [2.551, 3.523, 9.794], [3.965, 4.888, 4.632], [2.906, 7.402, 7.432], [7.615, 11.415, 6.622]], "N": [[5.492, 0.806, 2.01], [10.416, 7.273, 5.309], [5.478, 6.423, 0.566], [8.436, 7.542, 0.74], [0.285, 2.231, 9.26], [1.199, 3.679, 0.182], [6.619, 7.068, 9.468], [1.36, 8.961, 6.143], [7.262, 11.258, 11.107], [1.366, 7.841, 3.318]], "O": [[3.75, 9.658, 7.284], [8.993, 9.82, 5.831], [11.26, 2.358, 3.261], [8.956, 4.653, 5.904], [5.828, 3.675, 2.976], [4.184, 8.976, 1.279], [0.074, 9.695, 0.211], [10.201, 9.638, 3.354], [2.878, 11.315, 5.075], [3.507, 2.446, 0.358], [11.114, 0.981, 0.434], [2.636, 6.714, 1.063], [2.936, 3.675, 6.803], [11.073, 10.97, 8.554], [4.777, 4.719, 9.708], [1.403, 5.26, 8.469], [0.059, 3.721, 6.29], [8.742, 9.064, 9.01], [2.1, 11.372, 1.66], [5.228, 9.862, 4.099], [6.393, 9.32, 7.465], [2.132, 0.418, 7.569], [7.814, 7.028, 6.893], [6.046, 1.094, 4.617], [8.396, 1.84, 1.754], [1.872, 11.37, 10.359], [1.631, 6.053, 5.78], [5.725, 2.011, 10.351], [3.619, 7.198, 9.649], [5.694, 0.316, 8.201], [8.928, 4.347, 2.917], [10.09, 3.705, 0.159], [10.242, 6.408, 8.075], [4.8, 6.386, 6.338], [8.232, 4.187, 8.709], [2.015, 4.745, 3.229], [11.4, 5.812, 1.933], [4.641, 9.842, 10.014], [8.976, 1.517, 5.497], [7.655, 4.473, 0.543], [0.985, 7.979, 8.98], [4.807, 6.833, 3.326], [8.312, 0.954, 8.672], [11.118, 6.186, 10.712], [3.612, 2.456, 3.992], [5.726, 3.556, 5.967], [7.702, 10.961, 2.731], [7.917, 7.813, 3.923]]}}, "structure_relaxed_by_dft": {"cubic_cell_side_angstrom": 11.457, "positions_angstrom": {"Al": [[0.977, 0.55, 8.889], [8.822, 3.477, 1.388], [5.164, 2.091, 3.28], [11.32, 2.49, 11.014], [6.097, 11.174, 3.435], [6.76, 0.868, 9.604], [1.471, 4.586, 6.829], [5.023, 10.14, 8.303], [9.382, 6.251, 6.492], [0.801, 7.576, 5.033], [5.07, 6.398, 10.223], [11.445, 4.918, 0.425], [4.239, 7.219, 1.644], [0.236, 6.398, 9.074], [1.637, 6.267, 2.424], [7.429, 8.117, 8.234], [9.348, 8.593, 4.546], [2.323, 10.459, 6.496], [0.889, 11.219, 0.404], [7.259, 0.553, 1.334]], "La": [[7.622, 3.231, 4.625], [7.254, 6.2, 2.264], [8.669, 5.854, 10.32], [3.903, 1.633, 6.224], [6.05, 8.07, 5.237], [9.859, 2.849, 7.697], [10.982, 4.512, 4.178], [10.749, 8.961, 7.426], [4.209, 0.281, 0.041], [1.912, 2.464, 2.238], [6.256, 4.949, 7.738], [2.438, 8.628, 10.826], [5.461, 3.719, 0.381], [2.831, 9.759, 3.351], [6.572, 8.782, 11.359], [10.565, 8.099, 1.635], [9.536, 10.868, 10.277], [9.878, 0.472, 3.479], [2.539, 3.491, 9.801], [3.969, 4.904, 4.628], [2.909, 7.422, 7.43], [7.621, 11.405, 6.632]], "N": [[5.507, 0.815, 2.019], [10.423, 7.253, 5.304], [5.472, 6.459, 0.56], [8.444, 7.533, 0.708], [0.259, 2.217, 9.257], [1.196, 3.639, 0.177], [6.625, 7.044, 9.455], [1.339, 8.978, 6.121], [7.26, 11.259, 11.107], [1.406, 7.805, 3.334]], "O": [[3.747, 9.673, 7.228], [8.942, 9.785, 5.799], [11.237, 2.361, 3.278], [8.971, 4.645, 5.883], [5.825, 3.706, 2.961], [4.132, 8.993, 1.275], [0.095, 9.664, 0.224], [10.217, 9.602, 3.35], [2.805, 11.351, 5.057], [3.508, 2.438, 0.428], [11.059, 0.955, 0.426], [2.623, 6.71, 1.043], [2.97, 3.683, 6.792], [11.06, 10.953, 8.529], [4.776, 4.714, 9.707], [1.425, 5.249, 8.482], [0.087, 3.719, 6.299], [8.722, 9.076, 8.987], [2.065, 11.384, 1.69], [5.218, 9.877, 4.125], [6.369, 9.306, 7.465], [2.141, 0.427, 7.58], [7.827, 7.029, 6.881], [6.056, 1.107, 4.627], [8.391, 1.843, 1.794], [1.859, 11.371, 10.372], [1.645, 6.051, 5.794], [5.659, 1.974, 10.342], [3.632, 7.207, 9.635], [5.684, 0.336, 8.164], [8.926, 4.371, 2.908], [10.082, 3.703, 0.165], [10.248, 6.39, 8.072], [4.788, 6.418, 6.323], [8.224, 4.191, 8.679], [2.029, 4.729, 3.219], [11.406, 5.792, 1.931], [4.63, 9.867, 9.98], [8.99, 1.516, 5.53], [7.642, 4.445, 0.536], [0.985, 7.976, 8.96], [4.815, 6.851, 3.316], [8.296, 0.966, 8.678], [11.132, 6.173, 10.709], [3.624, 2.472, 3.989], [5.759, 3.592, 5.938], [7.706, 10.943, 2.745], [7.918, 7.768, 3.915]]}}, "run_times": ["melt and quench on the learned potential PET-MAD-S 1.6, 6 runs (100 to 102 atoms): 3,734 to 7,761 s each on 4 vCPUs (AMD EPYC, Intel Xeon).", "r²SCAN+rVV10 relaxation in VASP, 6 runs (100 to 102 atoms): 597 to 1,744 s each on 16 vCPUs (AMD EPYC, Intel Xeon).", "r²SCAN response to a field in VASP, 4 runs (100 to 102 atoms): 1,544 to 4,861 s each on 16 vCPUs (AMD EPYC, Intel Xeon).", "r²SCAN+rVV10 force constants in VASP, 4 runs (100 to 102 atoms): 833 to 1,119 s each on 16 vCPUs (AMD EPYC, Intel Xeon).", "r²SCAN+rVV10 elastic constants in VASP, 6 runs (100 to 102 atoms): 1,196 to 3,142 s each on 16 vCPUs (AMD EPYC, Intel Xeon).", "HSE06 levels in VASP, 4 runs (100 to 102 atoms): 261 to 314 s each on 16 vCPUs (AMD EPYC, Intel Xeon).", "r²SCAN optical spectrum in VASP, 4 runs (100 to 102 atoms): 803 to 1,522 s each on 16 vCPUs (AMD EPYC, Intel Xeon)."]}